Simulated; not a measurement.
{"formula": "HfTiAs2", "space_group": "P6_3mc", "property": "surface energy and work function", "of": {"face": "(0 0 0 1)", "terminations": ["half a plane of As, with Ti at 1.59 Å beneath it as cut", "half a plane of As, with Hf at 1.69 Å beneath it as cut"]}, "method": {"name": "r²SCAN on a slab", "program": "dft", "known_error": "In our r²SCAN tests, work functions were 0.2 eV too low on average and up to 0.7 (37 faces of 16 crystals), and five elements' mean surface energies within 21% of measurement; compounds' are untested."}, "notes": ["The surface stress is rough: in our test on one face of a metal, it went from 0.8 to 1.9 N/m with the mesh and the thickness.", "The cut leaves half of one plane on each side, and a face that ends in a whole plane can have very different values.", "The cut breaks 12.5 Hf–As (2.74 Å), 12.5 Ti–As (2.67 Å) and 8.3 Hf–Ti (3.28 Å) bonds per nm², for the two new faces together.", "The slab's two sides differ, so its energy and stress are their means, and any pair of numbers is in the order of the terminations.", "The slab is bare and stoichiometric. A learned potential (PET-OMat) chose its cut and starting positions, from which r²SCAN relaxed it, with its middle held. A reconstruction may have been missed, and no other thickness was tried.", "The values leave out spin–orbit coupling."], "structure": {"cell": {"a": 3.726, "c": 12.346}, "sites": [["Hf", "2b", "1/3", "2/3", 0], ["Ti", "2b", "1/3", "2/3", 0.2654], ["As", "2a", 0, 0, 0.3748], ["As", "2b", "1/3", "2/3", 0.637]], "relaxed_in": "r²SCAN", "starting_structure": "a calculated one from the Open Quantum Materials Database", "slab": {"atoms": 16, "thickness_A": 12.3, "surface_cell": {"a": 3.73, "b": 6.45, "gamma": 90.0}}}, "values": {"mean_surface_energy_J_per_m2": 1.92, "work_function_eV": [4.99, 5.23], "mean_tensile_surface_stress_averaged_over_directions_N_per_m": 1.3, "outer_atoms_move_out_from_slab_middle_A": [{"As": 0.01}, {"As": 0.0}]}, "ground_state": {"method": "r²SCAN", "program": "dft", "energy_above_hull_meV_per_atom": 0, "magnetic_order": "none"}, "notes_on_the_results": {"notes": ["Another cut of this face gives 2.24 J/m², as the mean of its two sides.", "Another cut of this face gives 2.03 J/m², as the mean of its two sides."]}, "run_times": {"this_property": ["The learned potential PET-OMat, first guess at the structure, which DFT may not use (8 atoms): 9 s on 4 vCPUs (AMD EPYC).", "The learned potential PET-OMat, screening and relaxations of candidate slabs, 3 runs (at most 112 atoms): from 18 s (1 face) to 2.0 min (13 faces) on 16 vCPUs, summing to 3.1 min.", "r²SCAN relaxation in a fixed cell, 5 runs (cell with vacuum): from 41 s (16 atoms, 60 k-points, 5 steps) to 4.9 min (32 atoms, 30 k-points, 5 steps) on 16 vCPUs, summing to 11 min.", "r²SCAN relaxation in a fixed cell (8 atoms, 100 k-points, cell with vacuum, 5 steps): 32 s on 4 vCPUs (Intel Xeon).", "r²SCAN single point, 6 runs: from 19 s (16 atoms, 135 k-points, cell with vacuum) to 4.9 min (32 atoms, 75 k-points, cell with vacuum) on 16 vCPUs, summing to 12 min.", "r²SCAN single point, 4 runs (8 atoms): from 49 s (225 k-points, cell with vacuum) to 5.0 min (1,575 k-points) on 4 vCPUs (Intel Xeon), summing to 10 min.", "Together these used 7.8 vCPU-hours.", "These runs were for 6 cuts of its faces together."]}}